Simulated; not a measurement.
{"formula": "Ta2ZnAl", "space_group": "Amm2", "property": "relaxed structure and formation energy", "method": {"name": "r²SCAN", "program": "dft", "known_error": "On alloys and other crystals with few anions or none in our tests, it missed measured formation enthalpies by 0.05 eV per atom and volumes by 1.5% on average. Its competing phases and elements may have used any of our builds. Put on one zero, their energies agreed within 0.13 meV per atom in nine of ten, but about one magnetic run in fifty ended in another state."}, "notes": ["A learned potential took the relaxation's first steps, and DFT finished it. No distortion of lower symmetry was looked for, except any that an order of spins or orbitals brings, so the crystal may be unstable against one.", "The values with spin–orbit coupling rest on a further run, with no atom moved. All the others leave it out.", "The hull is built from a list of measured and predicted phases of these elements, in the same method. Most of those were relaxed by a learned potential and then loosely by DFT, which in a few left the potential's cell as it was.", "In our tests the cohesive energies of 22 transition metals missed by 0.4 eV per atom on average, and a compound carries its elements' errors in proportion.", "The states at the Fermi level are averaged over about 0.1 eV.", "A label such as Ta1 counts that element's sites, in the structure's order.", "The formation energy is relative to bcc Ta, hcp Zn and fcc Al.", "Our list of phases has no other structure of this formula, so none was compared."], "values": {"formation_energy_eV_per_atom": -0.165, "energy_above_hull_meV_per_atom": 113, "cohesive_energy_eV_per_atom": 5.41, "band_gap_eV": 0.0, "states_at_fermi_level_per_eV_per_atom": 0.45, "unenhanced_sommerfeld_coefficient_mJ_per_K2_per_mol_of_atoms": 1.07, "density_g_per_cm3": 11.63, "volume_Å3_per_atom": 16.21, "magnetic_order": "none", "formation_energy_with_spin_orbit_eV_per_atom": -0.172, "band_gap_with_spin_orbit_eV": 0.0, "states_at_fermi_level_with_spin_orbit_per_eV_per_atom": 0.46, "dimensions_of_bonding": 3, "is_polar": true, "nearest_neighbours_Å": {"Zn–Al": 2.49, "Ta–Zn": 2.75, "Ta–Al": 2.77}, "neighbours": {"Ta1": "3 Zn (1 at 2.75 and 2 at 2.94 Å), 4 Al at 2.78 Å and 6 Ta (2 at 2.98 and 4 at 3.02 Å)", "Ta2": "3 Al (1 at 2.77 and 2 at 2.93 Å), 4 Zn at 2.78 Å and 6 Ta (2 at 2.98 and 4 at 3.02 Å)", "Zn": "2 Al at 2.49 Å (112° apart), 7 Ta (1 at 2.75, 4 at 2.78 and 2 at 2.94 Å) and 2 Zn at 2.98 Å", "Al": "2 Zn at 2.49 Å (112° apart), 7 Ta (1 at 2.77, 4 at 2.78 and 2 at 2.93 Å) and 2 Al at 2.98 Å"}, "lowest_mixture_of_other_formulas": [{"formula": "Ta2Al", "space_group": "P4_2/mnm", "share_of_atoms": 0.5, "formation_energy_eV_per_atom": -0.302, "structure_is_from": "the Materials Project"}, {"formula": "Ta2Zn3Al", "space_group": "P6_3/mmc", "share_of_atoms": 0.5, "formation_energy_eV_per_atom": -0.256, "structure_is_by_analogy": true}], "energy_above_that_mixture_meV_per_atom": 113}, "structure": {"cell": {"a": 4.114, "b": 2.979, "c": 10.582}, "sites": [["Ta", "2a", 0, 0, 0], ["Ta", "2b", 0.5, 0, 0.3461], ["Zn", "2a", 0, 0, 0.74], ["Al", "2b", 0.5, 0, 0.608]], "relaxed_in": "r²SCAN", "before_relaxation": {"source": "a calculated one from the Alexandria database", "space_group": "Amm2", "cell": {"a": 4.142, "b": 2.997, "c": 10.669}, "sites": [["Ta", "2a", 0, 0, 0], ["Ta", "2b", 0.5, 0, 0.3477], ["Zn", "2a", 0, 0, 0.7407], ["Al", "2b", 0.5, 0, 0.6086]]}}, "notes_on_the_results": {"notes": ["No lower state came from starting with parallel spins."]}, "run_times": {"relaxation_and_ground_state": ["The learned potential PET-MAD, first guess at the structure, which DFT may not use (4 atoms): 9 s on 4 vCPUs (AMD EPYC).", "r²SCAN single point, 4 runs (4 atoms): from 6 s (160 k-points, spin-polarised) to 12 s (480 k-points, spin-polarised, light settings) on 4 vCPUs, summing to 35 s.", "r²SCAN relaxation (4 atoms, 648 k-points, 5 steps): 12 s on 4 vCPUs (AMD EPYC).", "r²SCAN relaxation (4 atoms, 3,600 k-points, 7 steps): 27 s on 16 vCPUs (AMD EPYC).", "r²SCAN single point with band energies (4 atoms, 756 k-points, bands at 509 k-points): 19 s on 4 vCPUs (AMD EPYC).", "r²SCAN single point with density of states (4 atoms, 2,058 k-points): 20 s on 4 vCPUs (AMD EPYC).", "r²SCAN+SOC single point with density of states (4 atoms, 2,058 k-points): 23 s on 16 vCPUs (AMD EPYC).", "Together these used 20 vCPU-minutes."]}}